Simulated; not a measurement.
{"formula": "Ca3In2N4", "space_group": "C2/c", "property": "band gap", "method": {"name": "HSE06, without phonons or spin–orbit coupling, but for the values that name the coupling", "program": "dft", "known_error": "In our tests on 150 semiconductors to which it gave 1 to 4 eV, HSE06 missed the measured gap by 0.3 eV on average, and was up to about 1 eV too narrow in ionic ones."}, "structure": {"cell": {"a": 10.938, "b": 8.686, "c": 5.939, "beta": 90.38}, "sites": [["Ca", "4e", 0, 0.1117, 0.25], ["Ca", "8f", 0.111, 0.3677, 0.9501], ["In", "8f", 0.2005, 0.1203, 0.6151], ["N", "8f", 0.1083, 0.3362, 0.4903], ["N", "8f", 0.1496, 0.0946, 0.9608]], "relaxed_in": "r²SCAN", "starting_structure": "a calculated one from the Alexandria database"}, "values": {"band_gap_eV": 1.89, "gap_type": "direct", "valence_top_at": "Γ", "conduction_bottom_at": "Γ", "least_direct_gap_eV": 1.89, "band_gap_with_spin_orbit_eV": 1.89}, "ground_state": {"method": "r²SCAN", "program": "dft", "energy_above_hull_meV_per_atom": 91, "band_gap_eV": 1.34, "magnetic_order": "none"}, "notes_on_the_results": {"notes": ["Spin–orbit coupling doesn't change the gap in r²SCAN on this structure, and so is taken not to change HSE06's."]}, "run_times": {"this_property": ["HSE06 single point with band energies (18 atoms, 54 k-points, bands at 4 k-points): 32 s on 16 vCPUs (AMD EPYC).", "r²SCAN+SOC single point with band energies (18 atoms, 36 k-points, with a search for the band edges over many further k-points): 20 s on 16 vCPUs (AMD EPYC).", "Together these used 14 vCPU-minutes.", "Of these, the runs added for a study of the band edges with spin–orbit coupling (methods run: r²SCAN+SOC) used 5.3 vCPU-minutes.", "A calculation may also rest on runs that weren't added for it."]}}